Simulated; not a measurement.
{"formula": "CaAu2GeSe2S2", "space_group": "C2", "property": "large polarons", "method": {"name": "r²SCAN+rVV10, by Fröhlich's model and Feynman's solution of it, from the band masses, the Born charges and the vibrations at Γ, with the response to a field in r²SCAN", "program": "dft", "known_error": "In our tests on six simple semiconductors and halides, the electrons' coupling lay within 20% of the value that follows from measurements in five (listed by Devreese, arXiv:cond-mat/0004497) and was half of it in CuCl (whose measured phonon we took from memory), and holes, edges of d or f bands and compounds of Pb, Bi or Po weren't tested."}, "notes": ["Spin–orbit coupling is left out. Where an edge is made of the levels of Au or Se, other than s levels, it can change that carrier's mass severalfold, and the other values change with the mass.", "Masses are in electron masses, at the polar phonons' energy from each band edge, and α is the Fröhlich coupling. The model leaves out short-range forces, which can trap a carrier whatever its α.", "Here k is in the reciprocal vectors of the cell that is given.", "The remaining notes are on the crystal's structure and ground state.", "The gap in r²SCAN+rVV10 is typically 20 to 30% too narrow, by our tests."], "caution": "Some of these results are doubtful; see the notes after them.", "structure": {"cell": {"a": 10.697, "b": 7.042, "c": 6.424, "beta": 125.86}, "sites": [["Ca", "2a", 0, 0, 0], ["Au", "2b", 0, 0.287, 0.5], ["Au", "2b", 0, 0.7168, 0.5], ["Ge", "2a", 0, 0.513, 0], ["Se", "4c", 0.1667, 0.3127, 0.9663], ["S", "4c", 0.1487, 0.7007, 0.3454]], "relaxed_in": "r²SCAN+rVV10", "starting_structure": "a calculated one from the Open Quantum Materials Database"}, "values": {"electron_frohlich_coupling": null, "electron_polaron_binding_meV": null, "electron_polaron_mass_m_e": null, "hole_frohlich_coupling": null, "hole_polaron_binding_meV": null, "hole_polaron_mass_m_e": null, "mean_longitudinal_polar_phonon_meV": null}, "ground_state": {"method": "r²SCAN+rVV10", "program": "dft", "energy_above_hull_meV_per_atom": 89, "magnetic_order": "none"}, "notes_on_the_results": {"notes": ["A polar vibration is so soft that the coupling depends on small errors in the forces. The lowest polar one lies at 29 cm⁻¹, and its kinetic energy is 47% Ca, 34% Se and 10% Au. Adding (2.5 meV)² to the square of each vibration's energy changes the coupling by more than our limit of 8%.", "ε∞ is 6.69 and ε₀ is 14.4, and 1/ε∞ − 1/ε₀, as a mean over directions, is 0.0772. The longitudinal polar modes that screen most lie between 5 and 42 meV. One mean stands for them only roughly. Of all this, only ε∞ counts as a value.", "Electrons, at Γ: the conductivity mass is 0.30, and α uses ⟨√m⟩² = 0.32. Summed over the polar modes, α is 1.68, and with a mean phonon of 12 meV the length √(ħ/2mω) is 32.2 Å. The polaron is bound by 20.0 meV, and its mass is 0.42. None of these numbers for the electrons counts as a value, since they rest on that soft vibration.", "Holes, at the zone-boundary point k = (1, 0, 0): the conductivity mass is 0.59, and α uses ⟨√m⟩² = 0.69. Summed over the polar modes, α is 2.37, and with a mean phonon of 12 meV the length √(ħ/2mω) is 21.7 Å. The polaron is bound by 29.0 meV, and its mass is 1.0. With the band's anisotropy, the coupling is taken to add to the polaron's mass as α = 2.82 would in a round band. By direction and band, the masses run from about 0.35 to 2.7 or more, so one mass stands for them only roughly. None of these numbers for the holes counts as a value, since they rest on that soft vibration.", "The stiffness against its softest strain is too small, or too uncertain, to tell whether the structure is mechanically stable.", "With so narrow a calculated gap, ε∞ and a light band's mass can be far off, and the polarons' values with them."]}, "run_times": {"this_property": ["r²SCAN+rVV10 finite-difference Γ-point phonons with their ground state (8 atoms, 5×5×5 k-mesh): 2.4 min on 16 vCPUs (Intel Xeon).", "r²SCAN DFPT permittivity and Born charges with their ground state (8 atoms, 5×5×5 k-mesh, further k-points of its own for the field's response): 44 s on 16 vCPUs (AMD EPYC).", "r²SCAN+rVV10 single point with band energies, 2 runs (8 atoms, 48 k-points, bands at 98 k-points): 8 to 9 s each on 16 vCPUs (Intel Xeon).", "r²SCAN+rVV10 single point with band energies, 2 runs (8 atoms, 48 k-points): 14 s (bands at 11 k-points) and 17 s (bands at 15 k-points) on 4 vCPUs (Intel Xeon).", "Together these used 57 vCPU-minutes."]}}